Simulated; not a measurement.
{"formula": "Sc2O(TeO3)2", "space_group": "C2/c", "property": "spin–orbit splittings at the band edges", "method": {"name": "r²SCAN with spin–orbit coupling", "program": "dft", "known_error": "In our tests on 11 semiconductors with no atom heavier than tellurium, r²SCAN's split-off energies were typically 5% under the measured ones (in Carrier and Wei, arXiv:cond-mat/0403409), while its gaps are usually too narrow, and its spin splittings have had only one test against measurement (Sakano et al., arXiv:1205.3005)."}, "notes": ["The bands, and so the gap, were made self-consistent with spin–orbit coupling, with no atom moved.", "The crystal has an inversion, which with time reversal keeps every level twofold, so no band's spins are split.", "Coordinates of k are in the reciprocal axes of the conventional cell.", "The remaining notes are on the crystal's structure and ground state.", "The gap in r²SCAN is typically 20 to 30% too narrow, by our tests."], "structure": {"cell": {"a": 9.273, "b": 8.039, "c": 9.933, "beta": 115.13}, "sites": [["Sc", "8f", 0.131, 0.0734, 0.4396], ["Te", "8f", 0.2154, 0.2549, 0.8009], ["O", "4e", 0, 0.9455, 0.25], ["O", "8f", 0.0992, 0.118, 0.0732], ["O", "8f", 0.1942, 0.4296, 0.0786], ["O", "8f", 0.2209, 0.2846, 0.3563]], "relaxed_in": "r²SCAN", "starting_structure": "a calculated one from the Alexandria database"}, "values": {"r²SCAN_gap_without_the_coupling_eV": 3.94, "r²SCAN_gap_with_the_coupling_eV": 3.9, "valence_top_at": "near k = (0.08, 0, 0.08)", "conduction_bottom_at": "near k = (0.17, 0.42, −0.54)", "valence_spin_splitting_meV": 0, "valence_spin_splitting_coefficient_α_eV_Å": 0, "conduction_spin_splitting_meV": 0, "conduction_spin_splitting_coefficient_α_eV_Å": 0}, "ground_state": {"method": "r²SCAN", "program": "dft", "energy_above_hull_meV_per_atom": 80, "magnetic_order": "none"}, "notes_on_the_results": {"notes": ["Without the coupling, neither edge is a threefold level that lies clear of the other bands, so no split-off energy is given."]}, "run_times": {"this_property": ["r²SCAN+SOC single point with band energies (22 atoms, 36 k-points, with a search for the band edges over many further k-points): 19 s on 16 vCPUs (AMD EPYC)."]}}